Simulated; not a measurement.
{"property": "how strain changes a point defect's energies", "host": "fcc Cu", "formula": "Cu", "defect": "Pd on a site of Cu", "symbol": "Pd_Cu", "method": "Plane-wave PAW DFT, in a supercell of 108 sites with 6×6×6 k-points, Methfessel–Paxton smearing of 0.2 eV and the defect's own symmetry, at 0 K and without vibrations, dispersion or spin–orbit coupling. It started on that site and was rattled and relaxed, and no other site was searched. PBEsol relaxed the atoms to 0.005 eV/Å without strain, and to 0.01 at each strain of the series. r²SCAN and RPBE each moved the atoms again, without strain. Each method has its own lattice and elastic constants, and its cutoff's middle is 390 eV in PBEsol, 450 eV in r²SCAN and 390 eV in RPBE. Each relaxed cell was searched for lower electronic states of that symmetry. A strained one starts from the unstrained structure and magnetic order, so another form may come lower under strain. Dipoles come from the stress less the perfect supercell's, averaged over the defect's own symmetry.", "known_error": "On about 4×4×4 k-points the main method (PBEsol, or RPBE in Fe, Co and Ni) missed 63 measured volumes of solutes and vacancies in elemental metals by just over 25% of their mean size on average, with every clear sign right, which narrowly fails a mark that was set beforehand. It was worst in iron and for both vacancies that were checked, whose contractions came out about twice the measured ones. No compound was checked. The series' departures from straight lines depend on the k-mesh, and are unsure.", "definitions": "Strain and stress are positive in tension. The conventional cell's a lies along x and its b in the plane of x and y, and tensors are listed as xx, yy, zz, yz, xz and xy. The elastic dipole is minus the formation energy's slope in the strain, with the atoms' chemical potentials fixed. The relaxation volume is that energy's slope in the pressure, where 1 Å³ is 6.24 meV/GPa. It's the crystal's change of volume at a fixed number of sites. An atom's listed neighbours are only its nearest, and may leave out bonds that are over about a tenth longer. Under biaxial strain the crystal is a film on the named plane with a free face, and under uniaxial stress a bar along the named direction with free sides, both by linear elasticity.", "notes": [], "host_crystal": {"space_group": "Fm-3m", "a_b_c_Å": {"PBEsol": [3.563, 3.563, 3.563], "r²SCAN": [3.576, 3.576, 3.576], "RPBE": [3.673, 3.673, 3.673]}, "volume_per_atom_Å3": {"PBEsol": 11.31, "r²SCAN": 11.43, "RPBE": 12.39}, "bulk_modulus_GPa": {"PBEsol": 168, "r²SCAN": 163, "RPBE": 124}, "elastic_constants_in_PBEsol_GPa": {"C11": 210, "C12": 148, "C44": 93}}, "structure_in_PBEsol": {"point_group_within_0.04_Å": "m-3m", "in_words": "One Pd has 12 Cu at 2.56 Å, and lies on a site of Cu, which in the perfect crystal has 12 neighbours at a mean 2.52 Å.", "nearest_atoms_Å": ["Pd 0.00 0.00 0.00", "Cu 1.81 1.81 0.00", "Cu 1.81 0.00 1.81", "Cu 1.81 0.00 -1.81", "Cu -1.81 1.81 0.00", "Cu -1.81 -1.81 0.00", "Cu 0.00 -1.81 -1.81", "Cu -1.81 0.00 1.81", "Cu 0.00 1.81 1.81", "Cu 0.00 -1.81 1.81", "Cu 1.81 -1.81 0.00", "Cu -1.81 0.00 -1.81", "Cu 0.00 1.81 -1.81"]}, "Bader_charges_and_volumes_in_PBEsol": "Pd -0.39 e and 14.9 Å³", "elastic_dipole_eV": {"PBEsol": [4.0, 4.0, 4.0, 0.0, 0.0, 0.0], "r²SCAN": [4.1, 4.1, 4.1, 0.0, 0.0, 0.0], "RPBE": [3.0, 3.0, 3.0, 0.0, 0.0, 0.0]}, "relaxation_volume_Å3": {"PBEsol": 3.8, "r²SCAN": 4.1, "RPBE": 3.9}, "slopes_of_the_formation_energy": {"meV_per_%_of_biaxial_strain": {"(1 1 1)": {"PBEsol": -51, "r²SCAN": -53, "RPBE": -39}}, "meV_per_%_of_strain_under_uniaxial_stress": {"[1 0 0]": {"PBEsol": -7, "r²SCAN": -7, "RPBE": -6}}}, "agreement_of_the_methods": "Each of the defect's volumes and slopes has 3 methods. Of the 2 that aren't close to zero, they agree on every sign, and their range is a median 16% of the largest size.", "series_in_PBEsol": {"hydrostatic_pressure": {"volume_change_%": [-1.5, 0.0, 1.5], "pressure_GPa": [2.62, 0.0, -2.42], "defect": {"change_in_formation_energy_meV": [62, 0, -58], "mean_distance_from_Pd_to_its_12_nearest_Cu_Å": [2.547, 2.56, 2.573]}}, "biaxial_strain_on_(1 1 1)": {"strain_%": [-2.0, -1.0, 0.0, 1.0, 2.0], "stress_GPa": [-7.39, -3.45, 0.0, 3.0, 5.59], "volume_change_per_unit_strain": 1.28, "defect": {"change_in_formation_energy_meV": [123, 57, 0, -45, -82], "mean_distance_from_Pd_to_its_12_nearest_Cu_Å": [2.54, 2.55, 2.56, 2.571, 2.581]}}, "uniaxial_stress_along_[1 0 0]": {"strain_%": [-1.0, 0.0, 1.0], "stress_GPa": [-0.84, 0.0, 0.92], "volume_change_per_unit_strain": 0.17, "defect": {"change_in_formation_energy_meV": [8, 0, -5], "mean_distance_from_Pd_to_its_12_nearest_Cu_Å": [2.559, 2.56, 2.562]}}}, "run_times": ["PBEsol relaxation, in the DFT code (108 atoms): 60 s on 16 vCPUs (AMD EPYC).", "PBEsol relaxation and search for lower states of the perfect supercell, in the DFT code (108 atoms): 97 s on 16 vCPUs (AMD EPYC).", "PBEsol relaxation and search for lower states, in the DFT code (108 atoms): 292 s on 16 vCPUs (AMD EPYC).", "PBEsol relaxations and searches for lower states under strain of the perfect supercell, in the DFT code, 3 runs (108 atoms): 188 to 778 s each on 16 vCPUs (AMD EPYC).", "PBEsol relaxations and searches for lower states under strain, in the DFT code, 3 runs (108 atoms): 363 to 1,513 s each on 16 vCPUs (AMD EPYC).", "r²SCAN relaxation and search for lower states of the perfect supercell, in the DFT code (108 atoms): 186 s on 16 vCPUs (AMD EPYC).", "r²SCAN relaxation and search for lower states, in the DFT code (108 atoms): 307 s on 16 vCPUs (AMD EPYC).", "RPBE relaxation and search for lower states of the perfect supercell, in the DFT code (108 atoms): 114 s on 16 vCPUs (AMD EPYC).", "RPBE relaxation and search for lower states, in the DFT code (108 atoms): 250 s on 16 vCPUs (AMD EPYC)."]}